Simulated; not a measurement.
{"formula": "K2MgCdSb2", "space_group": "P-4m2", "property": "refractive index and optical absorption", "method": {"name": "r²SCAN+rVV10 by independent particles, moved to HSE06's gap, without excitons, local fields, phonons or spin–orbit coupling", "program": "dft", "known_error": "In our tests on 54 crystals with direct gaps over 1.2 eV, it missed the refractive index measured below the gap by 3% on average, while Abbe numbers were about a quarter too high, and absorption near the edge was often only half the measured."}, "notes": ["If p, d or f levels of Sb form a band edge, spin–orbit coupling mixes them, which can shrink the spread between polarisations.", "The onsets share the error of HSE06's gap. In our tests on 150 semiconductors to which it gave 1 to 4 eV, HSE06 missed the measured gap by 0.3 eV on average, and was up to about 1 eV too narrow in ionic ones.", "The remaining notes are on the crystal's structure and ground state.", "Without spin–orbit coupling, a narrow gap in r²SCAN+rVV10 of a compound of Sb, Te, Hg or Tl can be too wide as well as too narrow.", "With spin–orbit coupling a gap in r²SCAN+rVV10 is usually too narrow, so it needn't be nearer the real one than the gap without."], "caution": "Some of these results are doubtful; see the notes after them.", "values": {"refractive_index_at_long_wavelengths": 2.89, "electronic_permittivity": 8.37, "refractive_index_at_589_nm": 3.47, "refractive_index_at_589_nm_by_polarisation": {"across c": 3.56, "along c": 3.26}, "birefringence_at_long_wavelengths": 0.162, "birefringence_at_589_nm": 0.299, "abbe_number": null, "onset_of_direct_absorption_at_1_per_μm_eV": 1.24, "onset_above_band_gap_eV": 0.16, "onset_of_direct_absorption_at_10_per_μm_eV": 2.54, "direct_absorption_at_589_nm_per_μm": 4.3, "efficiency_of_an_ideal_solar_cell_0.5_μm_thick_by_direct_absorption_percent": 25.8}, "structure": {"cell": {"a": 4.774, "c": 8.237}, "sites": [["K", "2g", 0, 0.5, 0.3488], ["Mg", "1a", 0, 0, 0], ["Cd", "1b", 0.5, 0.5, 0], ["Sb", "2g", 0, 0.5, 0.7926]], "relaxed_in": "r²SCAN+rVV10", "starting_structure": "a calculated one from the Open Quantum Materials Database"}, "ground_state": {"method": "r²SCAN+rVV10", "program": "dft", "energy_above_hull_meV_per_atom": 0, "magnetic_order": "none"}, "notes_on_the_results": {"notes": ["Every transition is moved up by 0.24 eV, which makes the least direct gap 1.08 eV, as in HSE06. That is also its band gap.", "The transition across r²SCAN+rVV10's least direct gap, at Γ, is allowed: its Kane energy 2|p|²/m is 1.64 eV, as a mean over polarisations (2.5 across c and 0.00 along c). That is summed over the 2 transitions within about 0.03 eV of the lowest.", "Some polarisation reaches 1 per μm at 1.14 eV, and at 1.66 eV all of them do, a spread of 0.52 eV. By axis, it is first reached at 1.14 eV across c and 1.66 eV along c.", "Up to 8 eV, the mean ε₂, smoothed by 0.1 eV, has peaks of 15 at 3.3 eV and 17 at 3.9 eV.", "Light of 589 nm lies above the direct gap, so the index there is the real part of a complex one, which we haven't tested and which can change fast with the wavelength. The mean index rises by 0.5771 from 656 to 486 nm, for an Abbe number of 4.3, which doesn't count, since the crystal absorbs at or near those wavelengths.", "Sunlight (AM1.5G) offers 44.6 mA/cm² above the band gap of 1.08 eV, of which a film 500 nm thick on a mirror, with no reflection at its front, absorbs 35.8. With only the radiative loss of a perfect absorber with that gap, a film's efficiency would be 25.8%.", "Spin–orbit coupling, which is left out, narrows the least direct gap by 0.22 eV, and may move the onsets by as much. The absorption at 589 nm could then be much stronger."]}, "run_times": {"this_property": ["HSE06 single point (6 atoms, 72 k-points): 8 s on 16 vCPUs (Intel Xeon).", "r²SCAN+rVV10 single point with independent-particle optics (6 atoms, 192 k-points, 48-point k-mesh for the optics, 73 bands, k·p interpolation between the k-points): 18 s on 4 vCPUs (AMD EPYC).", "r²SCAN+rVV10 single point with independent-particle optics (6 atoms, 192 k-points, 1 k-point for the optics, 11 empty bands): 11 s on 4 vCPUs (AMD EPYC).", "Together these used 4.1 vCPU-minutes."]}}